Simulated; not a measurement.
{"formula": "La5Ir2O12", "space_group": "C2/m", "property": "barrier to an ion's migration", "of": {"ion": "O", "charge": -2, "mechanism": "vacancy", "path": "the easiest"}, "method": {"name": "r²SCAN in a supercell, on paths from nudged elastic bands in the learned potential PET-OMat", "program": "The DFT code, with UPET 0.3.1 and ASE 3.30 for the paths", "known_error": "For doubly charged ions in magnets we have compared only two barriers with measurements, and r²SCAN+U was within the measured range for Co in CoO, and 0.4 eV above it for Ni in NiO, where half of that came from a saddle that ended in a higher electronic state."}, "notes": ["The search ran in the learned potential PET-OMat, in a supercell of 76 atoms that repeats every 9.9 Å, with the crystal's lattice held. The vacancy is made by removing O²⁻, against a uniform background charge.", "The values leave out spin–orbit coupling.", "The remaining notes are on the crystal's structure and ground state.", "The magnetic orders were compared without spin–orbit coupling, which is strong on Ir, and can change which is lowest.", "r²SCAN can choose the wrong magnetic order, or give one to a crystal that really has none."], "caution": "The crystal's structure or ground state is in some doubt; see the notes after the results.", "structure": {"cell": {"a": 12.89, "b": 6.2, "c": 7.67, "beta": 107.08}, "sites": [["La", "2a", 0, 0, 0], ["La", "4i", 0.3055, 0, 0.6646], ["La", "4i", 0.3069, 0, 0.1424], ["Ir", "4h", 0, 0.2464, 0.5], ["O", "4i", -0.0002, 0, 0.3353], ["O", "4i", 0.4989, 0, 0.6676], ["O", "8j", 0.1537, 0.2476, 0.0776], ["O", "8j", 0.159, 0.2627, 0.5792]], "relaxed_in": "r²SCAN", "starting_structure": "a calculated one from the Alexandria database"}, "values": {"barrier_eV": null}, "ground_state": {"method": "r²SCAN", "program": "dft", "energy_above_hull_meV_per_atom": 0, "magnetic_order": "antiferromagnetic"}, "notes_on_the_results": {"notes": ["No barrier is given, since with the charge of O as a simple ion, the vacancy's supercell has no gap left, so either that isn't its charge or the supercell is too small.", "As the potential relaxes it in this supercell, without DFT, the vacancy is lowest at O1. It is 0.13 eV higher at O3, 0.16 eV higher at O2 and 0.26 eV higher at O4. In r²SCAN, O1 is the lowest, and O3 is 0.14 eV higher, O2 is 0.44 eV higher and O4 is 0.50 eV higher.", "Energies are counted from the vacancy's lowest form, and the potential's values, in the same supercell, are in brackets. Those values and all of the potential's other figures below come from structures that the potential relaxed and DFT didn't. The vacancy's hops calculated in r²SCAN are one from O3 to O3, of 3.05 Å, with its saddle at 0.87 eV (0.93); one from O3 to O3, of 3.13 Å along b, at 1.05 eV (1.06).", "The potential's own energies, on structures that it relaxed and DFT didn't, give 1.06 eV in this supercell. Taken as they stand, DFT's give a path along b at 1.05 eV. That figure fails a check, so it may be far off, and doesn't count as a value.", "In the supercell the potential has 1.06 eV for the saddle that limits its own easiest path, and on the same structures, with no atom moved, a second potential, MACE-MPA-0, has 0.82 eV.", "The remaining notes are on the crystal's structure and ground state.", "The ground state's band edges weren't searched for again with spin–orbit coupling, so its gap with that may be too wide.", "Without a U, the gap in r²SCAN of a compound with moments on an open d shell can be several times too narrow."]}, "run_times": {"this_property": ["The learned potential PET-OMat, relaxations and nudged elastic bands for a vacancy's hops, then single points of the smaller cell in MACE-MPA-0 (75 atoms, at least 20 paths, minima and saddles relaxed again with 303 atoms): 17 min on 16 vCPUs (AMD EPYC).", "The learned potential PET-OMat, finite-difference Hessian to precondition DFT's steps, 6 runs (75 atoms): 60 to 67 s each on 4 vCPUs (AMD EPYC), summing to 6.3 min.", "r²SCAN single point, 16 runs (75 atoms, 4 k-points, spin-polarised, charged cell): 19 to 42 s each on 16 vCPUs (AMD EPYC), summing to 8.2 min.", "Together these used 7.2 vCPU-hours."]}}